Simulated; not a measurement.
{"formula": "LuSn2", "space_group": "Cmcm", "property": "orbital make-up of the electronic states", "method": {"name": "r²SCAN, with Löwdin's projections of the states", "program": "our DFT code", "known_error": "In our tests on 61 crystals, our DFT code and VASP agreed within 0.05 eV on a centre and 1 point on a share nine times in ten, but another choice of orbitals often changes a share by 10 to 60% of itself, and typically moves a centre by 0.1 eV, or by 0.3 for an early metal's d and 0.7 for a metal's p."}, "notes": ["Our DFT code projects the states on free atoms' orbitals, made orthogonal by Löwdin's method, and our own script averages over energy, so counts and shares are approximate.", "A shell's centre is the mean energy of the middle 80% of its filled states, over all its element's atoms, and its marks are the means around their 10% and 90% points. Its count includes its share of the bonds, so a formally empty shell has one too.", "Energies are from the Fermi level, and states are counted down to −12 eV, or −17 for Lu 5d, Sn 5s and Sn 5p. A shell may have gaps between its marks, so its centre is a mean and needn't be a level. Weight in a distant band can pull a mark far out, and the centre too.", "Densities of states are of both spins, and are converged to about 5%, except beside narrow peaks and in dips. Those at the Fermi level are averaged over about 0.1 eV, so beside a steep edge they take in its tail.", "The rest of the states lies in shells that aren't named, such as most elements' outer s, or in no orbital, as between the atoms. Most metals' empty p shells aren't projected on, so their neighbours' counts and shares take in part of that weight.", "The d shell of Lu is wide enough to take in part of the neighbours' states, so its weight in the filled states and at the Fermi level can be too high.", "r²SCAN puts Lu's filled 4f levels too high, so their centre is too shallow.", "These states are calculated without spin–orbit coupling, which would split Lu 4f and Sn 5p."], "structure": {"cell": {"a": 4.326, "b": 16.143, "c": 4.295}, "sites": [["Lu", "4c", 0, 0.0992, 0.25], ["Sn", "4c", 0, 0.4365, 0.25], ["Sn", "4c", 0, 0.7495, 0.25]], "relaxed_in": "r²SCAN", "starting_structure": "a calculated one from the Materials Project"}, "values": {"filled_shells": {"Lu 5d": {"electrons_per_atom": 2.3, "centre_eV": -2.43, "lower_mark_eV": -7.5, "upper_mark_eV": -0.4}, "Lu 4f": {"electrons_per_atom": 14.0, "centre_eV": -5.21, "lower_mark_eV": -5.3, "upper_mark_eV": -5.2}, "Sn 5s": {"electrons_per_atom": 1.4, "centre_eV": -7.24, "lower_mark_eV": -9.8, "upper_mark_eV": -2.8}, "Sn 5p": {"electrons_per_atom": 2.6, "centre_eV": -2.84, "lower_mark_eV": -7.3, "upper_mark_eV": -0.7}}, "states_at_the_fermi_level_per_eV_per_atom": 0.37, "mean_states_per_eV_per_atom_in_ranges_from_the_fermi_level": {"−1.5 to 0 eV": 0.58, "−0.3 to 0 eV": 0.43, "0 to 0.3 eV": 0.38, "0 to 1.5 eV": 0.35}, "shares_at_the_fermi_level_percent": {"Sn 5p": 47, "Lu 5d": 42, "Sn 5s": 7, "the rest": 3}, "states_at_the_fermi_level_per_eV_per_atom_of_its_element": {"Lu 5d": 0.48, "Lu 4f": 0.002, "Sn 5s": 0.039, "Sn 5p": 0.26}}, "ground_state": {"method": "r²SCAN", "program": "our DFT code", "energy_above_hull_meV_per_atom": 0, "magnetic_order": "none"}, "notes_on_the_results": {"notes": ["Within 1.5 eV of the Fermi level the density of states, per eV and atom and averaged over about 0.1 eV, is highest (0.74) at −1.40 eV. Within 1.5 eV of the Fermi level it is lowest (0.26) at +0.95 eV."]}, "run_times": {"this_property": ["Our DFT code, r²SCAN single point with density of states (6 atoms, 648 k-points, 3,840-point k-mesh for the density of states): 30 s on 16 vCPUs (AMD EPYC)."]}}